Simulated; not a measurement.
{"formula": "BaPd2Ga2Al", "space_group": "Cmcm", "property": "relaxed structure and formation energy", "method": {"name": "r²SCAN", "program": "dft", "known_error": "On alloys and other crystals with few anions or none in our tests, it missed measured formation enthalpies by 0.05 eV per atom and volumes by 1.5% on average. Its competing phases and elements may have used any of our builds. Put on one zero, their energies agreed within 0.13 meV per atom in nine of ten, but about one magnetic run in fifty ended in another state."}, "notes": ["A learned potential took the relaxation's first steps, and DFT finished it. No distortion of lower symmetry was looked for, except any that an order of spins or orbitals brings, so the crystal may be unstable against one.", "The hull is built from a list of measured and predicted phases of these elements, in the same method. Most of those were relaxed by a learned potential and then loosely by DFT, which in a few left the potential's cell as it was.", "In our tests the cohesive energies of 22 transition metals missed by 0.4 eV per atom on average, and a compound carries its elements' errors in proportion.", "The states at the Fermi level are averaged over about 0.1 eV.", "Our list of phases has no other structure of this formula, so none was compared."], "values": {"formation_energy_eV_per_atom": -0.722, "energy_above_hull_meV_per_atom": 39, "cohesive_energy_eV_per_atom": 3.97, "band_gap_eV": 0.0, "states_at_fermi_level_per_eV_per_atom": 0.42, "unenhanced_sommerfeld_coefficient_mJ_per_K2_per_mol_of_atoms": 1.0, "density_g_per_cm3": 7.14, "volume_Å3_per_atom": 20.01, "magnetic_order": "none", "dimensions_of_bonding": 3, "is_polar": false, "nearest_neighbours_Å": {"Pd–Ga": 2.56, "Pd–Al": 2.58, "Ba–Al": 3.42}, "neighbours": {"Ba": "3 Al (1 at 3.42 and 2 at 3.59 Å), 8 Ga (2 at 3.45, 4 at 3.49 and 2 at 3.65 Å), 2 Ba at 3.69 Å and 8 Pd (4 at 3.72 and 4 at 3.80 Å)", "Pd": "4 Ga (2 at 2.56 and 2 at 2.66 Å), 2 Al at 2.58 Å, 2 Pd at 2.77 Å and 4 Ba (2 at 3.72 and 2 at 3.80 Å)", "Ga": "4 Pd (2 at 2.56 and 2 at 2.66 Å), 1 Al at 2.66 Å, 2 Ga at 3.07 Å and 4 Ba (1 at 3.45, 2 at 3.49 and 1 at 3.65 Å)", "Al": "4 Pd at 2.58 Å, 2 Ga at 2.66 Å, 2 Al at 2.99 Å and 3 Ba (1 at 3.42 and 2 at 3.59 Å)"}, "lowest_mixture_of_other_formulas": [{"formula": "BaPd2Ga2", "space_group": "P2_1/c", "share_of_atoms": 0.417, "formation_energy_eV_per_atom": -0.739, "structure_is_by_analogy": true}, {"formula": "PdAl", "space_group": "P2_13", "share_of_atoms": 0.333, "formation_energy_eV_per_atom": -0.926, "structure_is_from": "the Materials Project"}, {"formula": "BaGa2", "space_group": "P6/mmm", "share_of_atoms": 0.25, "formation_energy_eV_per_atom": -0.577, "structure_is_from": "the Materials Project"}], "energy_above_that_mixture_meV_per_atom": 39}, "structure": {"cell": {"a": 10.659, "b": 8.14, "c": 5.536}, "sites": [["Ba", "4c", 0, 0.1499, 0.25], ["Pd", "8e", 0.3027, 0, 0], ["Ga", "8g", 0.1917, 0.7786, 0.25], ["Al", "4c", 0, 0.5695, 0.25]], "relaxed_in": "r²SCAN", "before_relaxation": {"source": "a calculated one from the Open Quantum Materials Database", "space_group": "Cmcm", "cell": {"a": 10.762, "b": 8.206, "c": 5.594}, "sites": [["Ba", "4c", 0, 0.1526, 0.25], ["Pd", "8e", 0.3043, 0, 0], ["Ga", "8g", 0.1908, 0.781, 0.25], ["Al", "4c", 0, 0.5717, 0.25]]}}, "notes_on_the_results": {"notes": ["The formation energy is relative to bcc Ba, fcc Pd (ferromagnetic in r²SCAN, unlike the real metal; the moments lower that metal by about 10 meV per Pd atom), α-Ga and fcc Al.", "No lower state came from starting with parallel or opposed spins."]}, "run_times": {"relaxation_and_ground_state": ["The learned potential PET-MAD, first guess at the structure, which DFT may not use (12 atoms): 10 s on 4 vCPUs (AMD EPYC).", "r²SCAN single point, 9 runs (12 atoms): from 15 s (36 k-points, spin-polarised) to 34 s (160 k-points, spin-polarised, light settings) on 4 vCPUs (AMD EPYC), summing to 3.7 min.", "r²SCAN single point, 3 runs (spin-polarised, light settings): from 11 s (12 atoms, 160 k-points) to 24 s (24 atoms, 96 k-points) on 16 vCPUs (AMD EPYC), summing to 53 s.", "r²SCAN relaxation, 2 runs (12 atoms): 14 s (180 k-points, 5 steps) and 14 s (360 k-points, 3 steps) on 16 vCPUs (AMD EPYC).", "r²SCAN single point with band energies (12 atoms, 192 k-points, bands at 171 k-points): 20 s on 16 vCPUs (AMD EPYC).", "Together these used 42 vCPU-minutes."]}}